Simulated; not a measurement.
{"formula": "MgZrBi2", "space_group": "P4/mmm", "property": "plasma frequency and Fermi velocity", "method": {"name": "r²SCAN+rVV10", "program": "The DFT code and BoltzTraP2 26.3.1", "known_error": "In our tests on 28 metals, its plasma frequencies missed the measured ones by 13% in the median and were mostly too high, most of all in the magnets Fe and FeSn, at 1.7 and 2.6 times the measured."}, "notes": ["BoltzTraP2 interpolated the bands from 196 irreducible k-points. The sums over the Fermi surface are at 300 K, without spin–orbit coupling. The plasma frequency is Drude's, unscreened. All electrons are taken to have one mean free path λ, which isn't calculated. Correlations that make electrons heavier are left out."], "structure": {"cell": {"a": 3.89, "c": 6.554}, "sites": [["Mg", "1a", 0, 0, 0], ["Zr", "1b", 0, 0, 0.5], ["Bi", "2h", 0.5, 0.5, 0.2589]], "relaxed_in": "r²SCAN+rVV10", "starting_structure": "a calculated one from the Alexandria database"}, "values": {"plasma_frequency_eV": 5.22, "rms_fermi_velocity_1e5_m_per_s": 7.4, "resistivity_times_mean_free_path_1e-16_ohm_m2": 14.4, "lowest_plasma_frequency_eV": 4.95, "highest_plasma_frequency_eV": 5.72, "resistivity_times_mean_free_path_along_best_axis_1e-16_ohm_m2": 12.8, "resistivity_times_mean_free_path_along_worst_axis_1e-16_ohm_m2": 15.5}, "ground_state": {"method": "r²SCAN+rVV10", "program": "dft", "energy_above_hull_meV_per_atom": 132, "magnetic_order": "none"}, "notes_on_the_results": {"notes": ["The plasma frequency is 4.95 eV in the ab plane and 5.72 along c, with a root mean square of 5.22. On their own k-mesh, these sums have 0.47 states per eV and atom at the Fermi level.", "The resistivity times λ is 15.5 × 10⁻¹⁶ Ω m² in the ab plane and 12.8 along c, with a harmonic mean of 14.4."]}, "run_times": {"this_property": ["r²SCAN+rVV10 single point with band energies, 3 runs (4 atoms, 432 k-points): from 11 s (bands at 84 k-points) to 22 s (bands at 196 k-points) on 4 vCPUs (Intel Xeon), summing to 52 s.", "BoltzTraP2, band interpolation and Boltzmann transport, 2 runs (4 atoms, 4 bands): 7 s (84 irreducible k-points) and 9 s (196 irreducible k-points) on 4 vCPUs (AMD EPYC).", "Together these used 4.5 vCPU-minutes."]}}